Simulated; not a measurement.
{"material": "amorphous SiO₂/largely crystalline HfO₂ with an oxide layer of 75% Ga and 25% Sn", "family": "dipole layers between amorphous silica and largely crystalline hafnia", "design": {"dopant": "Ga", "codopant": "Sn", "share": 25}, "added_cations_1e14_per_cm2": {"Ga": 5.44, "Sn": 1.81}, "method": "Learned potentials made this structure. NEP89 quenched the two films, and PET-MAD relaxed them, and then, with every mass set to 25 u, melted the middle of the stack at 5000 K, held it at 3200 K for 4.5 ps, cooled it to 1400 K in 9 ps and then to 100 K, and relaxed it. r²SCAN at 500 eV (PAW, Γ point, dipole correction) then relaxed it for up to 12 steps, towards 0.12 eV/Å. Atoms tagged 0 stayed where the potentials put them, and those tagged 2 moved as one body. The undoped stacks' and crystalline oxides' values were calculated beforehand in the DFT code, with the same PAW files. A threshold shift is the vacuum step of a blank, which is the same stack with a layer of HfO₂, less this stack's.", "check_against_measurements": "This method missed its check: for six elements, differences between mean shifts were 0.32 V off, where 0.25 was allowed and predicting no change gives 0.44. That supports a large change's direction, and not its size. The other quantities are unchecked. No measured shift was compared for Ga. No measured shift was compared for Sn.", "limits": "There is no silicon channel, gate metal or fixed charge, and the layer was put at the interface by hand. The potentials have no explicit long-range electrostatics. PET-MAD's energies favour large dipoles more than r²SCAN's do, so it probably exaggerates differences between layers. The slab's free faces can set its gap. The melt's height is fixed by an assumed volume for each oxide, which the added thickness mostly repeats.", "note": "This is one small glass. Its step scatters from glass to glass by 0.6 to 1.2 V, depending on the layer, so only the mean of many is a prediction. A state's shares are as the DFT code divides it among the atoms, and another division would give other shares.", "zero_of_the_shifts": "The blank only adds HfO₂ to HfO₂, which should shift nothing, yet its vacuum step lies 0.26 ± 0.05 V from that of the stack with no layer, for an unknown cause. So the zero of these shifts is unsure by about that much, and those from the blank were mostly more negative than the measured ones.", "threshold_shift_of_all_cells_V": {"mean": 0.078, "standard_error": 0.067, "cells": 119, "mean_from_the_stack_with_no_layer": 0.344}, "r2SCAN": {"vacuum_step_hafnia_less_silica_eV": -1.846, "slab_gap_eV": 4.139, "highest_filled_state_shares": {"O": 0.95, "Si": 0.03, "Hf": 0.01, "Ga": 0.01, "Sn": 0.0}, "lowest_empty_state_shares": {"O": 0.59, "Si": 0.06, "Hf": 0.07, "Ga": 0.12, "Sn": 0.17}, "threshold_shift_V": 0.477, "largest_force_left_eV_per_angstrom": 0.091, "dopants": {"Ga": {"effective_coordination_number": 4.62, "oxygen_bond_angstrom": 1.907, "share_of_its_oxygens_on_Si": 0.38, "share_of_its_oxygens_on_Hf": 0.48}, "Sn": {"effective_coordination_number": 4.51, "oxygen_bond_angstrom": 1.973, "share_of_its_oxygens_on_Si": 0.78, "share_of_its_oxygens_on_Hf": 0.0}}, "Si_O_Si_bridges": 41, "oxygens_on_one_Si": 14, "O_O_bonds": 0}, "structure_from_the_learned_potentials": {"cell_angstrom": [10.5, 10.5, 29.0], "elements": "O O Si O O O O Si Si O O Si O O O Si O O Si Si Si O O Si O O O Si O O Si Si O O O O O Si Si O O O Si Si O O Si O O Si O O O O O O O O O Si O Si Si O O O O Si Si O O Si Hf O O O Hf Hf O O O Hf O Hf O Hf Hf O O Hf Hf O O O O Hf O O O O Hf Hf O Hf Hf O O O O O O O O O Hf Hf Hf Hf O O O O O Hf O O Hf O O O O Hf O O O Hf Hf O O O Hf O O O Ga Ga Ga O O O O O O O Ga Ga O Sn Sn Ga O O O O O", "tags": "100010111010110001101101111100110011101101010001000101011110010100001000112212121111212222222122211212122112112211121222122111111112122211221221111111111111111111111", "positions_angstrom": [[9.135, 0.699, 12.188], [0.514, 7.755, 8.157], [7.578, 5.099, 6.196], [5.448, 2.96, 7.55], [1.036, 1.982, 13.005], [6.96, 9.418, 5.979], [0.91, 10.008, 14.537], [8.563, 2.152, 11.634], [2.726, 0.486, 9.703], [1.35, 4.02, 5.612], [3.488, 0.578, 13.73], [0.034, 3.964, 6.596], [1.326, 1.12, 10.319], [8.293, 0.455, 18.022], [3.249, 5.728, 5.842], [6.077, 6.374, 8.45], [7.47, 6.648, 5.622], [7.624, 9.231, 12.946], [0.942, 2.308, 11.389], [3.808, 7.034, 6.606], [3.598, 3.796, 11.266], [9.782, 6.095, 9.783], [5.039, 7.69, 5.777], [6.294, 7.696, 15.219], [0.972, 5.727, 12.346], [7.622, 1.815, 10.341], [3.51, 0.145, 11.078], [6.354, 6.676, 11.446], [6.71, 7.757, 7.883], [0.316, 5.029, 7.787], [7.915, 0.537, 9.386], [6.012, 9.151, 12.712], [4.504, 6.445, 7.98], [2.979, 3.756, 7.683], [9.947, 2.882, 11.135], [2.031, 3.447, 11.037], [7.882, 7.118, 11.45], [4.164, 3.02, 8.507], [8.715, 9.669, 11.839], [8.28, 3.742, 17.98], [4.05, 3.232, 5.359], [1.839, 6.333, 9.911], [5.555, 2.891, 5.944], [0.585, 2.179, 14.567], [9.461, 0.794, 8.79], [3.743, 1.508, 8.915], [9.966, 0.881, 7.26], [8.081, 9.713, 10.334], [0.534, 10.145, 6.948], [2.902, 4.169, 6.092], [2.411, 9.718, 8.687], [6.026, 6.06, 10.006], [6.595, 4.036, 5.432], [5.428, 8.364, 14.012], [0.008, 2.388, 6.984], [5.636, 0.192, 12.429], [0.179, 3.752, 14.782], [2.31, 7.846, 12.268], [5.561, 8.102, 11.55], [0.559, 6.25, 8.798], [9.084, 4.483, 6.03], [4.177, 0.922, 12.355], [1.488, 8.949, 7.602], [4.413, 3.833, 9.874], [8.576, 0.774, 6.45], [6.12, 1.372, 5.769], [6.996, 5.216, 7.731], [7.029, 0.372, 6.705], [2.253, 6.384, 11.516], [2.605, 8.134, 6.716], [6.599, 0.377, 8.329], [6.583, 7.89, 6.258], [9.763, 0.144, 19.404], [0.209, 8.861, 19.435], [6.508, 5.499, 23.633], [1.589, 0.251, 21.827], [4.21, 3.774, 19.486], [2.7, 8.998, 22.109], [5.374, 2.057, 19.847], [9.366, 3.749, 21.628], [9.726, 1.501, 15.185], [1.704, 1.936, 18.021], [5.816, 7.541, 18.554], [9.635, 3.707, 19.488], [4.066, 2.001, 23.597], [1.463, 5.252, 17.542], [0.114, 0.248, 23.214], [4.119, 0.252, 21.633], [9.315, 2.001, 23.588], [2.703, 2.001, 22.118], [7.95, 5.498, 22.105], [9.313, 5.504, 23.584], [6.51, 8.994, 23.633], [2.854, 2.015, 19.904], [1.257, 1.999, 23.641], [5.365, 0.245, 23.218], [4.117, 3.748, 21.634], [1.798, 1.798, 15.652], [7.737, 3.014, 12.679], [6.836, 3.746, 21.826], [4.079, 7.124, 19.528], [5.364, 7.246, 23.211], [2.91, 5.459, 20.012], [5.364, 3.747, 23.219], [7.952, 1.998, 22.111], [8.177, 5.436, 19.984], [5.397, 5.462, 19.833], [1.587, 3.749, 21.828], [2.793, 3.796, 17.915], [3.368, 9.0, 19.912], [9.364, 7.248, 21.622], [6.836, 0.247, 21.824], [0.27, 3.5, 17.53], [10.098, 5.724, 16.325], [3.415, 7.161, 15.901], [0.112, 3.749, 23.216], [7.265, 9.077, 17.969], [2.7, 5.5, 22.111], [1.256, 5.501, 23.635], [9.368, 0.252, 21.626], [5.896, 0.043, 18.483], [4.114, 7.246, 21.627], [6.509, 1.995, 23.637], [4.141, 0.354, 19.427], [8.171, 2.149, 20.01], [3.251, 0.727, 17.695], [6.864, 1.994, 18.527], [5.772, 3.761, 18.046], [9.184, 8.961, 16.512], [2.917, 6.798, 17.777], [3.09, 9.011, 15.794], [0.111, 7.248, 23.208], [8.197, 8.99, 19.922], [1.583, 7.249, 21.816], [4.066, 8.997, 23.584], [7.95, 8.998, 22.103], [6.826, 5.558, 18.461], [9.277, 5.434, 13.285], [6.834, 7.248, 21.816], [1.258, 8.996, 23.633], [9.556, 7.303, 19.55], [9.316, 8.999, 23.579], [4.065, 5.501, 23.589], [0.191, 5.593, 19.133], [9.264, 7.312, 15.75], [2.625, 0.152, 15.228], [0.961, 8.638, 13.307], [0.425, 0.391, 17.628], [7.656, 4.045, 15.515], [5.294, 6.572, 15.865], [7.668, 6.893, 14.879], [0.155, 7.39, 14.422], [2.08, 5.716, 15.497], [4.236, 2.566, 12.146], [0.534, 5.539, 14.308], [9.315, 3.93, 16.288], [6.119, 5.598, 12.658], [7.509, 4.697, 13.706], [9.677, 6.511, 11.663], [10.147, 10.405, 15.999], [6.524, 8.933, 16.185], [0.241, 1.981, 19.611], [3.509, 5.362, 11.798], [10.045, 8.647, 11.978], [8.266, 7.083, 17.947]]}, "structure_after_r2SCAN": {"cell_angstrom": [10.5, 10.5, 29.0], "elements": "O O Si O O O O Si Si O O Si O O O Si O O Si Si Si O O Si O O O Si O O Si Si O O O O O Si Si O O O Si Si O O Si O O Si O O O O O O O O O Si O Si Si O O O O Si Si O O Si Hf O O O Hf Hf O O O Hf O Hf O Hf Hf O O Hf Hf O O O O Hf O O O O Hf Hf O Hf Hf O O O O O O O O O Hf Hf Hf Hf O O O O O Hf O O Hf O O O O Hf O O O Hf Hf O O O Hf O O O Ga Ga Ga O O O O O O O Ga Ga O Sn Sn Ga O O O O O", "tags": "100010111010110001101101111100110011101101010001000101011110010100001000112212121111212222222122211212122112112211121222122111111112122211221221111111111111111111111", "positions_angstrom": [[9.043, 0.711, 12.193], [0.514, 7.755, 8.157], [7.578, 5.099, 6.196], [5.448, 2.96, 7.55], [1.094, 1.806, 12.769], [6.96, 9.418, 5.979], [0.877, 10.087, 14.355], [8.509, 2.163, 11.607], [2.678, 0.512, 9.659], [1.35, 4.02, 5.612], [3.608, 0.544, 13.804], [0.034, 3.964, 6.596], [1.244, 1.19, 10.079], [8.406, 0.347, 17.54], [3.249, 5.728, 5.842], [6.077, 6.374, 8.45], [7.47, 6.648, 5.622], [7.508, 9.222, 12.865], [0.903, 2.308, 11.22], [3.808, 7.034, 6.606], [3.571, 3.779, 11.234], [9.801, 6.136, 9.791], [5.039, 7.69, 5.777], [6.383, 7.601, 14.907], [0.985, 5.713, 12.178], [7.592, 1.816, 10.307], [3.294, 0.201, 11.126], [6.321, 6.662, 11.37], [6.71, 7.757, 7.883], [0.316, 5.029, 7.787], [7.912, 0.539, 9.368], [5.909, 9.118, 12.544], [4.504, 6.445, 7.98], [2.979, 3.756, 7.683], [9.896, 2.882, 11.1], [2.009, 3.453, 10.936], [7.846, 7.087, 11.44], [4.164, 3.02, 8.507], [8.66, 9.682, 11.815], [8.401, 3.505, 17.542], [4.05, 3.232, 5.359], [1.904, 6.319, 9.809], [5.555, 2.891, 5.944], [0.628, 2.05, 14.31], [9.461, 0.794, 8.79], [3.743, 1.508, 8.915], [9.966, 0.881, 7.26], [8.058, 9.708, 10.302], [0.534, 10.145, 6.948], [2.902, 4.169, 6.092], [2.411, 9.718, 8.687], [6.034, 5.968, 9.974], [6.595, 4.036, 5.432], [5.308, 8.156, 13.782], [0.008, 2.388, 6.984], [5.537, 0.151, 12.265], [0.226, 3.636, 14.426], [2.362, 7.817, 12.186], [5.525, 8.093, 11.345], [0.559, 6.25, 8.798], [9.084, 4.483, 6.03], [4.096, 0.923, 12.359], [1.488, 8.949, 7.602], [4.432, 3.815, 9.874], [8.576, 0.774, 6.45], [6.12, 1.372, 5.769], [6.996, 5.216, 7.731], [7.029, 0.372, 6.705], [2.276, 6.37, 11.41], [2.605, 8.134, 6.716], [6.599, 0.377, 8.329], [6.583, 7.89, 6.258], [9.852, -0.016, 18.962], [0.281, 8.679, 18.996], [6.567, 5.346, 23.107], [1.648, 0.098, 21.301], [4.344, 3.616, 18.949], [2.759, 8.845, 21.583], [5.447, 1.899, 19.347], [9.425, 3.596, 21.102], [9.711, 1.542, 15.021], [1.743, 1.84, 17.597], [5.973, 7.481, 18.149], [9.732, 3.575, 19.032], [4.124, 1.848, 23.071], [1.709, 5.173, 17.252], [0.172, 0.095, 22.688], [4.178, 0.099, 21.107], [9.373, 1.848, 23.062], [2.762, 1.848, 21.592], [8.009, 5.345, 21.579], [9.372, 5.351, 23.058], [6.568, 8.841, 23.107], [2.943, 1.815, 19.37], [1.316, 1.846, 23.115], [5.423, 0.092, 22.692], [4.175, 3.595, 21.108], [1.808, 1.77, 15.416], [7.649, 3.005, 12.646], [6.894, 3.593, 21.3], [4.212, 7.004, 18.975], [5.422, 7.093, 22.685], [2.953, 5.324, 19.41], [5.423, 3.594, 22.693], [8.01, 1.845, 21.585], [8.216, 5.299, 19.428], [5.473, 5.307, 19.18], [1.645, 3.596, 21.302], [2.955, 3.62, 17.425], [3.449, 8.859, 19.393], [9.422, 7.095, 21.096], [6.895, 0.094, 21.298], [0.425, 3.421, 17.193], [10.289, 5.598, 16.004], [3.584, 6.965, 15.249], [0.17, 3.596, 22.69], [7.353, 8.963, 17.516], [2.759, 5.348, 21.585], [1.314, 5.348, 23.109], [9.426, 0.1, 21.1], [5.977, -0.087, 17.998], [4.173, 7.093, 21.101], [6.567, 1.842, 23.111], [4.219, 0.188, 18.905], [8.245, 1.974, 19.534], [3.289, 0.478, 17.11], [6.964, 1.832, 18.039], [5.868, 3.545, 17.495], [9.208, 8.86, 16.203], [3.163, 6.69, 17.209], [2.869, 8.692, 15.242], [0.17, 7.095, 22.682], [8.282, 8.845, 19.42], [1.642, 7.096, 21.29], [4.125, 8.844, 23.057], [8.009, 8.844, 21.577], [6.917, 5.362, 17.785], [9.31, 5.293, 13.068], [6.893, 7.095, 21.29], [1.316, 8.842, 23.107], [9.621, 7.125, 19.046], [9.374, 8.846, 23.053], [4.123, 5.348, 23.063], [0.292, 5.466, 18.762], [9.329, 7.162, 15.528], [2.701, 0.031, 15.261], [1.055, 8.647, 13.247], [0.548, 0.219, 17.265], [7.724, 4.281, 15.398], [5.514, 6.422, 15.653], [7.772, 6.891, 14.49], [0.164, 7.312, 14.154], [2.239, 5.515, 15.1], [4.161, 2.565, 12.157], [0.607, 5.444, 14.082], [9.456, 3.769, 15.903], [6.017, 5.619, 12.595], [7.497, 4.764, 13.542], [9.686, 6.612, 11.654], [10.067, 10.368, 15.723], [6.564, 8.926, 15.745], [0.314, 1.839, 19.196], [3.504, 5.342, 11.766], [10.011, 8.699, 11.941], [8.36, 6.9, 17.373]]}, "run_times": ["melt and quench of 2 cells with the learned potential PET-MAD, 64 runs (165 atoms): 4,170 to 7,216 s each on 4 vCPUs (AMD EPYC).", "r²SCAN relaxation, 128 runs (165 atoms): 129 to 1,462 s each on 16 vCPUs (AMD EPYC, Intel Xeon).", "HSE06 single point, 4 runs (165 atoms): 573 to 1,313 s each on 16 vCPUs (AMD EPYC, Intel Xeon)."]}